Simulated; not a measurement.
{"formula": "BiAlBr6", "space_group": "P-1", "property": "refractive index and optical absorption", "method": {"name": "r²SCAN+rVV10 by independent particles, moved to HSE06's gap, without excitons, local fields, phonons or spin–orbit coupling", "program": "dft", "known_error": "In our tests on 54 crystals with direct gaps over 1.2 eV, it missed the refractive index measured below the gap by 3% on average, while Abbe numbers were about a quarter too high, and absorption near the edge was often only half the measured."}, "notes": ["Local fields would lower the index and the absorption most for light polarised perpendicular to its chains. If p, d or f levels of Bi form a band edge, spin–orbit coupling mixes them, which can brighten a weak or forbidden transition, though not one that parity forbids, and can shrink the spread between polarisations.", "The onsets share the error of HSE06's gap. In our tests on 56 compounds of Tl, Pb or Bi, HSE06 without spin–orbit coupling missed the measured gap by 0.5 eV on average, and was usually too wide.", "The remaining notes are on the crystal's structure and ground state.", "Without spin–orbit coupling, the gap in r²SCAN+rVV10 of a compound of Pb, Bi or Po can be far wider than the real one, as it is in PbTe and Bi₂Te₃.", "With spin–orbit coupling a gap in r²SCAN+rVV10 is usually too narrow, so it needn't be nearer the real one than the gap without."], "caution": "Some of these results are doubtful; see the notes after them.", "structure": {"cell": {"a": 7.604, "b": 7.715, "c": 9.662, "alpha": 103.99, "beta": 102.38, "gamma": 100.58}, "sites": [["Bi", "2i", 0.0196, 0.1968, 0.2075], ["Al", "2i", 0.2253, 0.3198, 0.6563], ["Br", "2i", 0.0869, 0.7588, 0.4597], ["Br", "2i", 0.2033, 0.9328, 0.0936], ["Br", "2i", 0.2102, 0.469, 0.1444], ["Br", "2i", 0.3194, 0.6314, 0.7926], ["Br", "2i", 0.3186, 0.1559, 0.8154], ["Br", "2i", 0.3672, 0.2589, 0.464]], "relaxed_in": "r²SCAN+rVV10", "starting_structure": "a measured one from the Crystallography Open Database"}, "values": {"refractive_index_at_long_wavelengths": 2.05, "electronic_permittivity": 4.2, "refractive_index_at_589_nm": 2.14, "refractive_index_at_589_nm_by_polarisation": {"at 41° from c": 2.11, "at 48° from b": 2.14, "at 33° from a": 2.16}, "birefringence_at_long_wavelengths": 0.039, "birefringence_at_589_nm": 0.05, "abbe_number": 16, "onset_of_direct_absorption_at_1_per_μm_eV": 3.77, "onset_above_band_gap_eV": 0.13, "onset_of_direct_absorption_at_10_per_μm_eV": 4.07, "direct_absorption_at_589_nm_per_μm": 0, "efficiency_of_an_ideal_solar_cell_0.5_μm_thick_by_direct_absorption_percent": 0.4}, "ground_state": {"method": "r²SCAN+rVV10", "program": "dft", "energy_above_hull_meV_per_atom": 1, "magnetic_order": "none"}, "notes_on_the_results": {"notes": ["Every transition is moved up by 0.60 eV, which makes the least direct gap 3.64 eV, as in HSE06. That is also its band gap.", "The transition across r²SCAN+rVV10's least direct gap, at Γ, is forbidden or nearly so: its Kane energy 2|p|²/m is under 0.01 eV. The first transition at that point whose mean Kane energy is 1 eV or more lies 0.66 eV higher.", "Some polarisation reaches 1 per μm at 3.73 eV, and at 3.88 eV all of them do, a spread of 0.15 eV. The first polarisation lies at 17° from a and the last at 20° from c, 86° apart.", "Up to 11 eV, the mean ε₂, smoothed, has peaks of 6.9 at 5.3 eV and 4.6 at 10.4 eV.", "Spin–orbit coupling, which is left out, narrows the least direct gap by 0.79 eV, and may move the onsets by as much. A solar cell's efficiency could be far from this one."]}, "run_times": {"this_property": ["HSE06 single point with band energies (16 atoms, 12 k-points, bands at 6 k-points): 26 s on 16 vCPUs (AMD EPYC).", "r²SCAN+rVV10 single point with independent-particle optics, 2 runs (16 atoms, 45 k-points): 13 s (1 k-point for the optics, 37 empty bands) and 3.5 min (90 empty bands) on 16 vCPUs (AMD EPYC).", "Together these used 66 vCPU-minutes."]}}